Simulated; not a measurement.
{"formula": "Li2CuCl3", "space_group": "Imm2", "property": "orbital make-up of the electronic states", "method": {"name": "r²SCAN, with Löwdin's projections of the states", "program": "our DFT code", "known_error": "In our tests on 61 crystals, our DFT code and VASP agreed within 0.05 eV on a centre and 1 point on a share nine times in ten, but another choice of orbitals often changes a share by 10 to 60% of itself, and typically moves a centre by 0.1 eV, or by 0.3 for an early metal's d and 0.7 for a metal's p."}, "notes": ["Our DFT code projects the states on free atoms' orbitals, made orthogonal by Löwdin's method, and our own script averages over energy, so counts and shares are approximate.", "A shell's centre is the mean energy of the middle 80% of its filled states, over all its element's atoms, and its marks are the means around their 10% and 90% points. Its count includes its share of the bonds, so a formally empty shell has one too.", "Energies are from the valence-band top, and states are counted down to −12 eV, or −17 for Cl 3p. A shell may have gaps between its marks, so its centre is a mean and needn't be a level. Weight in a distant band can pull a mark far out, and the centre too.", "The shares of the highest filled and the lowest empty state are means over any states that are degenerate with them. Those within 0.3 eV can differ, since a flatter band nearby can outweigh that state.", "The remaining notes are on the crystal's structure and ground state.", "r²SCAN binds monovalent Cu in halides too weakly against divalent Cu and the metal, by 0.3 to 0.5 eV for each Cu atom in our tests against measurement. So it makes the real CuCl, CuBr and CuI unstable, and halides with less Cu too stable.", "r²SCAN puts Cu's and Ag's filled d levels too high, so such a compound's gap is typically 1 to 2 eV too narrow, and can close."], "caution": "Some of these results are doubtful; see the notes after them.", "structure": {"cell": {"a": 3.851, "b": 11.508, "c": 5.399}, "sites": [["Li", "4d", 0, 0.3345, 0], ["Cu", "2a", 0, 0, -0.0019], ["Cl", "2b", 0, 0.5, 0.741], ["Cl", "4d", 0, 0.1656, 0.7507]], "relaxed_in": "r²SCAN", "starting_structure": "a calculated one from the Alexandria database"}, "values": {"filled_shells": {"Cu 3d": {"electrons_per_atom": 9.9, "centre_eV": -0.57, "lower_mark_eV": -2.4, "upper_mark_eV": -0.2}, "Cl 3p": {"electrons_per_atom": 5.7, "centre_eV": -4.37, "lower_mark_eV": -5.3, "upper_mark_eV": -3.1}}, "shares_within_0.3_eV_of_the_valence_band_top_percent": {"Cu 3d": 83, "Cl 3p": 15, "the rest": 2}, "shares_within_0.3_eV_of_the_conduction_band_bottom_percent": {"Cl 3p": 5, "the rest": 95}, "shares_of_the_highest_filled_state_percent": {"Cu 3d": 80, "Cl 3p": 19, "the rest": 1}, "shares_of_the_lowest_empty_state_percent": {"Cl 3p": 3, "the rest": 97}}, "ground_state": {"method": "r²SCAN", "program": "our DFT code", "energy_above_hull_meV_per_atom": 22, "magnetic_order": "none"}, "notes_on_the_results": {"notes": ["The rest of the states lies in shells that aren't named, such as most elements' outer s, or in no orbital, as between the atoms. At the conduction-band bottom it is so large that the named shells are a poor description. Most metals' empty p shells aren't projected on, so their neighbours' counts and shares take in part of that weight.", "The remaining notes are on the crystal's structure and ground state.", "Learned potentials relaxed some other structures of this formula and put them higher, and DFT didn't calculate them, so one may still be lower."]}, "run_times": {"this_property": ["Our DFT code, r²SCAN single point with density of states (6 atoms, 7×7×7 k-mesh, 15×15×15 k-mesh for the density of states): 26 s on 16 vCPUs (Intel Xeon)."]}}